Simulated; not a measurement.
{"material": "HfO2 with La on 12.5% of the cation sites and compensating vacancies on 3.12% of the O sites, with the dopants in quasi-random arrangement 3, stress-free", "series": ["HfO2 with 4 La on cation sites and 2 anion vacancies, in a cell of 32 formula units, stress-free: the dopants' arrangement changes", "HfO2 with 4 X on cation sites and 2 anion vacancies, in a cell of 32 formula units, with the dopants in quasi-random arrangement 3, stress-free: the element X changes", "HfO2 with 2n La on cation sites and n anion vacancies, in a cell of 32 formula units, with the dopants in quasi-random arrangement 3, stress-free: the number n changes"], "method": "Plane-wave PAW DFT in our DFT code, with static nuclei, in a neutral periodic cell of 32 formula units, Hf28La4O62. Structures were searched with the learned potential PET-MAD, which also proposed the steps, and relaxed on r²SCAN+rVV10's forces at the k-point (¼, ¼, ¼). Values in r²SCAN, PBEsol and LDA are each relaxed again in that functional, on its own lattice, and HSE06's are single points on the r²SCAN+rVV10 structures. Energies, gaps and charges are taken on four k-points that include Γ, after a search for lower electronic states, which also tries spin in the main method, and in the others if the gap is narrow. A gap is between the last filled and the first empty level there, a defect's included. The smooth cutoff is centred at 570 eV, or 510 eV in HSE06. The cell's edges are free and its angles held, but for the monoclinic phase's own. The polar phase's long axis is a, its polar and spacer layers alternate along b, and its polar axis is c. Space groups are those of the pure oxides. Each phase was tested for a plateau by relaxing its atoms further, towards 0.001 eV/Å, and then its cell if they moved, and any fall of over 0.5 meV per formula unit was kept. The cations are in one fixed quasi-random arrangement. Coordinations are Hoppe's effective ones, with their weighted bond lengths. PET-MAD tried each compensating vacancy or guest anion on each site in turn, separately in each stress-free phase. With several such vacancies that reaches only a few of their arrangements, so a phase's lowest one may lie several to tens of meV per formula unit under the one that is given. The search for the tetragonal phase leans against forms in which Hf and Zr lose their eighth bond, and of two searches for a sevenfold phase, one that keeps it whole is preferred to one that half collapses. Two cells' levels are lined up by the mean electrostatic potential at their O atoms. There is no vibrational, surface or interface energy.", "known_errors": ["The checks against measurements give mean differences, for r²SCAN+rVV10 unless another method is named. Our marks were set beforehand. A value's is in brackets, and changes between compositions or stresses have to be within 50% of their size, with 80% going the right way.", "The polar phase's lattice constants, against measured ones of HfO2 with Ce, Y or Zr and of ZrO2: 0.6% off on 16 values (mark 1%). This met our marks.", "The HSE06 gap, against a film of Hf0.5Zr0.5O2: 6% too high on 1 value (mark 10%). This met our marks.", "The tetragonal phase's energy over the monoclinic's at 0 K, against the heats of that change in hot HfO2 and ZrO2: 28% too high on 2 values (mark 30%); the change is 98% off. This missed our marks.", "Whether the dopants with which one lab found a high remanent polarisation (Y, La, Sr, Ba, Nd, Sm and Er) favour polar over monoclinic HfO2, at 6.25%, more than those with a low one (Al, Ga, In, Mg, Co and Ni): 42 of 42 pairs go the right way. This met our marks. The order within either group wasn't tested.", "Which way HfO2's phases move with more Y, Sr, Ba, Mg or Ce, against experiment: 5 of 6 go the right way. This met our marks. The wrong one is Mg's.", "Other dopants weren't checked, nor the effects of vacancies or strain.", "VASP's r²SCAN+rVV10 differs by 6% on 23 energies (of 36 meV per formula unit on average).", "In undoped crystals, on 33 energies (of 47 meV per formula unit on average), the differences from the RPA are 6% for r²SCAN+rVV10, 33% for r²SCAN, 13% for PBEsol, 35% for LDA and 50% for HSE06.", "A doped cell's stress-free phases are searched twice, the second time harder. So a lower form may remain.", "Another quasi-random arrangement of the dopants changed 84 energies between phases by 24% on average, and 28 meV per formula unit at most."], "doubts": ["Some of these results are doubtful; see the notes after them."], "energy_over_the_polar_phase_meV_per_formula_unit": {"monoclinic (P2₁/c)": {"r²SCAN+rVV10": -13.7, "r²SCAN": -23.9, "PBEsol": -23.5, "LDA": -14.6, "HSE06": -27.1, "methods_agree_on_the_sign": "yes"}, "antipolar orthorhombic (Pbca)": {"r²SCAN+rVV10": -11.2, "r²SCAN": -5.7, "PBEsol": -5.3, "LDA": -8.2, "HSE06": -0.1, "methods_agree_on_the_sign": "too close to tell"}, "tetragonal (P4₂/nmc)": {"r²SCAN+rVV10": -36.4, "r²SCAN": -31.9, "PBEsol": -35.4, "LDA": -43.9, "HSE06": -34.2, "methods_agree_on_the_sign": "yes"}, "non-polar orthorhombic (Pbcn)": {"r²SCAN+rVV10": 66.9, "r²SCAN": 35.5, "PBEsol": 64.2, "HSE06": 25.1, "methods_agree_on_the_sign": "yes among these, but there is no value in LDA"}}, "lowest_of_these": {"r²SCAN+rVV10": "tetragonal", "r²SCAN": "tetragonal", "PBEsol": "tetragonal", "LDA": "tetragonal", "HSE06": "tetragonal"}, "changes": {"from": "HfO2 with La on 12.5% of the cation sites and compensating vacancies on 3.12% of the O sites, stress-free", "the polar phase's own energy, in meV per formula unit": {"r²SCAN+rVV10": 10.3, "r²SCAN": 9.1, "PBEsol": 8.6, "LDA": 9.6, "HSE06": 7.6, "methods_agree_on_the_sign": "yes"}, "the monoclinic (P2₁/c) phase's energy over the polar phase's, in meV per formula unit": {"r²SCAN+rVV10": -11.2, "r²SCAN": -5.2, "PBEsol": -6.1, "LDA": -11.7, "HSE06": 2.3, "methods_agree_on_the_sign": "no"}, "the antipolar orthorhombic (Pbca) phase's energy over the polar phase's, in meV per formula unit": {"r²SCAN+rVV10": -7.2, "r²SCAN": -5.0, "PBEsol": -3.8, "LDA": -5.1, "HSE06": -2.8, "methods_agree_on_the_sign": "yes"}, "the tetragonal (P4₂/nmc) phase's energy over the polar phase's, in meV per formula unit": {"methods_agree_on_the_sign": "yes", "note": "In the other case the tetragonal cell has lost many of its eighth bonds, and the tetragonal cell is closer to cubic than to tetragonal."}, "the non-polar orthorhombic (Pbcn) phase's energy over the polar phase's, in meV per formula unit": {"r²SCAN+rVV10": 16.2, "r²SCAN": 7.3, "HSE06": -2.6, "methods_agree_on_the_sign": "no among these, but there is no value in PBEsol and LDA", "note": "The other case's record lists a doubt on this."}, "the polar phase's gap, in eV": {"r²SCAN+rVV10": -0.41, "r²SCAN": -0.4, "PBEsol": -0.36, "LDA": -0.31, "HSE06": -0.43, "methods_agree_on_the_sign": "yes"}, "the polar phase's last filled and first empty levels, in eV": {"HSE06": [-0.1, -0.53]}}, "phases": {"polar orthorhombic (Pca2₁)": {"search": "PET-MAD relaxed 235 starts, of which 171 kept this phase, and r²SCAN+rVV10 refined 12.", "r²SCAN+rVV10": {"a_b_c_A": [5.256, 5.113, 5.15], "volume_per_cation_site_A3": 34.6, "by_element": {"La": {"coordination": 6.7, "bond_A": 2.405, "bader_charge_e": 2.13}, "Hf": {"coordination": 6.5, "bond_A": 2.126, "bader_charge_e": 2.72}, "O": {"coordination": 3.2, "bond_A": 2.137, "bader_charge_e": -1.37}}, "mean_anion_shifts_from_fluorite_A": {"tetragonal_along_a": 0.328, "polar_along_c": 0.224, "antipolar_along_c": 0.229}, "rms_shift_from_the_pure_phase_A": 0.27}, "r²SCAN": {"a_b_c_A": [5.276, 5.124, 5.164]}, "PBEsol": {"a_b_c_A": [5.254, 5.106, 5.149]}, "LDA": {"a_b_c_A": [5.195, 5.067, 5.108]}, "gap_eV": {"r²SCAN+rVV10": 4.08, "r²SCAN": 4.12, "PBEsol": 3.62, "LDA": 3.61, "HSE06": 5.21}, "lowest_sites_found": [{"what": "anion vacancy", "bonded_sites": ["Hf", "La", "La"], "nearest_dopant_A": 2.0, "nearest_vacancy_A": 5.8}, {"what": "anion vacancy", "bonded_sites": ["Hf", "Hf", "Hf"], "nearest_dopant_A": 3.6, "nearest_vacancy_A": 5.8}]}, "monoclinic (P2₁/c)": {"search": "PET-MAD relaxed 203 starts, of which 183 kept this phase, and r²SCAN+rVV10 refined 18.", "r²SCAN+rVV10": {"a_b_c_A": [5.288, 5.142, 5.236], "angles_deg": [90.0, 90.0, 97.6], "volume_per_cation_site_A3": 35.28, "by_element": {"La": {"coordination": 6.1, "bond_A": 2.368, "bader_charge_e": 2.12}, "Hf": {"coordination": 6.5, "bond_A": 2.127, "bader_charge_e": 2.71}, "O": {"coordination": 3.3, "bond_A": 2.139, "bader_charge_e": -1.36}}}, "r²SCAN": {"a_b_c_A": [5.325, 5.167, 5.239], "angles_deg": [90.0, 90.0, 97.9]}, "PBEsol": {"a_b_c_A": [5.301, 5.151, 5.228], "angles_deg": [90.0, 90.0, 98.1]}, "LDA": {"a_b_c_A": [5.239, 5.101, 5.191], "angles_deg": [90.0, 90.0, 98.0]}, "gap_eV": {"r²SCAN+rVV10": 3.94, "r²SCAN": 3.97, "PBEsol": 3.48, "LDA": 3.45, "HSE06": 5.01}, "last_filled_and_first_empty_levels'_shifts_from_the_polar_phase_eV": {"HSE06": [0.03, -0.18]}, "lowest_sites_found": [{"what": "anion vacancy", "bonded_sites": ["Hf", "La", "La"], "nearest_dopant_A": 2.0, "nearest_vacancy_A": 8.6}, {"what": "anion vacancy", "bonded_sites": ["Hf", "Hf", "La"], "nearest_dopant_A": 2.1, "nearest_vacancy_A": 8.6}]}, "antipolar orthorhombic (Pbca)": {"search": "PET-MAD relaxed 187 starts, of which 180 kept this phase, and r²SCAN+rVV10 refined 18.", "r²SCAN+rVV10": {"a_b_c_A": [5.251, 5.085, 5.129], "volume_per_cation_site_A3": 34.24, "by_element": {"La": {"coordination": 6.5, "bond_A": 2.399, "bader_charge_e": 2.14}, "Hf": {"coordination": 6.6, "bond_A": 2.13, "bader_charge_e": 2.72}, "O": {"coordination": 3.3, "bond_A": 2.142, "bader_charge_e": -1.37}}}, "r²SCAN": {"a_b_c_A": [5.264, 5.1, 5.145]}, "PBEsol": {"a_b_c_A": [5.243, 5.086, 5.126]}, "LDA": {"a_b_c_A": [5.194, 5.045, 5.081]}, "gap_eV": {"r²SCAN+rVV10": 4.21, "r²SCAN": 4.27, "PBEsol": 3.77, "LDA": 3.78, "HSE06": 5.3}, "last_filled_and_first_empty_levels'_shifts_from_the_polar_phase_eV": {"HSE06": [0.01, 0.1]}, "lowest_sites_found": [{"what": "anion vacancy", "bonded_sites": ["Hf", "Hf", "Hf", "La"], "nearest_dopant_A": 2.2, "nearest_vacancy_A": 5.9}, {"what": "anion vacancy", "bonded_sites": ["Hf", "Hf", "La"], "nearest_dopant_A": 2.0, "nearest_vacancy_A": 5.9}]}, "tetragonal (P4₂/nmc)": {"search": "PET-MAD relaxed 299 starts, of which 195 kept this phase, and r²SCAN+rVV10 refined 15.", "r²SCAN+rVV10": {"a_b_c_A": [5.154, 5.134, 5.181], "volume_per_cation_site_A3": 34.27, "by_element": {"La": {"coordination": 7.8, "bond_A": 2.454, "bader_charge_e": 2.16}, "Hf": {"coordination": 6.6, "bond_A": 2.135, "bader_charge_e": 2.73}, "O": {"coordination": 3.3, "bond_A": 2.153, "bader_charge_e": -1.37}}, "rms_shift_from_the_pure_phase_A": 0.38, "share_of_Hf_and_Zr_with_eight_bonds_of_those_that_vacancies_allow": 0.38}, "r²SCAN": {"a_b_c_A": [5.168, 5.147, 5.201]}, "PBEsol": {"a_b_c_A": [5.149, 5.129, 5.174]}, "LDA": {"a_b_c_A": [5.105, 5.086, 5.124]}, "gap_eV": {"r²SCAN+rVV10": 4.64, "r²SCAN": 4.65, "PBEsol": 4.13, "LDA": 4.11, "HSE06": 5.83}, "last_filled_and_first_empty_levels'_shifts_from_the_polar_phase_eV": {"HSE06": [0.06, 0.67]}, "lowest_sites_found": [{"what": "anion vacancy", "bonded_sites": ["Hf", "Hf", "Hf", "Hf"], "nearest_dopant_A": 4.2, "nearest_vacancy_A": 6.5}, {"what": "anion vacancy", "bonded_sites": ["Hf", "Hf", "Hf", "Hf"], "nearest_dopant_A": 4.2, "nearest_vacancy_A": 6.5}]}, "non-polar orthorhombic (Pbcn)": {"search": "PET-MAD relaxed 283 starts, of which 169 kept this phase, and r²SCAN+rVV10 refined 14.", "r²SCAN+rVV10": {"a_b_c_A": [5.6, 5.03, 5.222], "volume_per_cation_site_A3": 36.78, "by_element": {"La": {"coordination": 6.3, "bond_A": 2.401, "bader_charge_e": 2.16}, "Hf": {"coordination": 5.7, "bond_A": 2.083, "bader_charge_e": 2.72}, "O": {"coordination": 2.8, "bond_A": 2.098, "bader_charge_e": -1.37}}}, "r²SCAN": {"a_b_c_A": [5.688, 5.016, 5.26]}, "PBEsol": {"a_b_c_A": [5.595, 5.029, 5.218]}, "gap_eV": {"r²SCAN+rVV10": 3.91, "r²SCAN": 3.99, "PBEsol": 3.52, "HSE06": 5.0}, "last_filled_and_first_empty_levels'_shifts_from_the_polar_phase_eV": {"HSE06": [-0.09, -0.31]}, "lowest_sites_found": [{"what": "anion vacancy", "bonded_sites": ["Hf", "Hf", "La"], "nearest_dopant_A": 2.0, "nearest_vacancy_A": 5.4}, {"what": "anion vacancy", "bonded_sites": ["Hf", "Hf", "La"], "nearest_dopant_A": 2.0, "nearest_vacancy_A": 5.4}]}}, "r²SCAN+rVV10_structure_of_the_polar_phase": {"cell_A": [[10.512, 0.0, 0.0], [0.0, 10.226, 0.0], [0.0, 0.0, 10.3]], "fractional_positions": {"La": "0.0008 0.9968 0.9971; 0.2504 0.2546 0.4971; 0.2388 0.5002 0.2482; 0.7458 0.0051 0.7619", "Hf": "0.0156 0.0011 0.5008; 0.9937 0.2387 0.2369; 0.9986 0.2433 0.7328; 0.0288 0.5275 0.9952; 0.0130 0.5233 0.5016; 0.9850 0.7402 0.2502; 0.9855 0.7314 0.7422; 0.2350 0.0032 0.2510; 0.2376 0.0033 0.7513; 0.2590 0.2396 0.9921; 0.2425 0.5117 0.7492; 0.2773 0.7437 0.9962; 0.2722 0.7465 0.5040; 0.5116 0.0068 0.0073; 0.5114 0.0094 0.5025; 0.4787 0.2337 0.2466; 0.4830 0.2394 0.7541; 0.5212 0.5070 0.9946; 0.5214 0.5112 0.4983; 0.4833 0.7422 0.2532; 0.4909 0.7385 0.7472; 0.7320 0.0119 0.2575; 0.7407 0.2509 0.0220; 0.7497 0.2376 0.5079; 0.7352 0.5078 0.2476; 0.7399 0.5027 0.7414; 0.7557 0.7463 0.0163; 0.7658 0.7443 0.4958", "O": "0.1371 0.1386 0.1256; 0.1017 0.1208 0.3644; 0.1286 0.1264 0.6270; 0.1215 0.1491 0.8637; 0.0662 0.3831 0.1215; 0.0928 0.3970 0.6429; 0.1672 0.4028 0.9008; 0.1270 0.6543 0.1149; 0.1151 0.6490 0.3838; 0.1358 0.6367 0.6223; 0.1343 0.6513 0.8690; 0.0739 0.9008 0.1944; 0.1869 0.9094 0.4405; 0.0668 0.9011 0.6855; 0.1974 0.9051 0.9252; 0.3793 0.0928 0.1237; 0.3708 0.1013 0.3697; 0.3847 0.1010 0.6319; 0.3648 0.1066 0.8762; 0.3223 0.3197 0.1648; 0.4318 0.3641 0.4008; 0.3351 0.3505 0.6875; 0.4280 0.3456 0.9287; 0.3963 0.6102 0.1173; 0.3736 0.6175 0.3844; 0.3908 0.6041 0.6249; 0.3767 0.6035 0.8726; 0.3192 0.8349 0.1787; 0.4339 0.8447 0.4289; 0.3194 0.8336 0.6825; 0.4456 0.8379 0.9265; 0.6241 0.1380 0.1368; 0.6104 0.1437 0.3803; 0.6253 0.1495 0.6270; 0.6052 0.1499 0.8930; 0.5812 0.3928 0.1574; 0.6929 0.4060 0.4202; 0.5814 0.4003 0.6679; 0.6873 0.4102 0.9175; 0.6326 0.6381 0.1295; 0.6189 0.6419 0.3743; 0.6384 0.6400 0.6230; 0.6332 0.6485 0.8735; 0.5688 0.9065 0.1899; 0.6862 0.9147 0.4333; 0.5648 0.8996 0.6714; 0.6914 0.9221 0.9679; 0.8657 0.1134 0.1341; 0.8598 0.1343 0.3791; 0.8928 0.1167 0.6207; 0.8714 0.1971 0.8835; 0.8276 0.3506 0.1777; 0.0563 0.3749 0.3806; 0.8410 0.3554 0.6463; 0.8820 0.6090 0.1180; 0.8674 0.6032 0.3708; 0.8819 0.6063 0.6176; 0.9008 0.5431 0.8521; 0.8223 0.8448 0.1825; 0.9310 0.8419 0.4219; 0.8292 0.8292 0.6610; 0.9123 0.7989 0.9114"}}, "notes_on_the_results": {"doubts": ["The cell that is listed as tetragonal is so only on average. It has distorted with the cell's own period, and only 38% of the Hf and Zr that could have eight bonds keep them. An undistorted tetragonal phase would lie higher.", "In LDA, the Pbcn phase relaxed to a structure nearer to the tetragonal phase. It ended 0.35 Å rms from the pure tetragonal phase, with 3 atoms over 0.7 Å from its sites, and 18% of the way to the polar phase."]}, "run_times": ["one phase's search with PET-MAD, and its r²SCAN+rVV10 relaxations in our DFT code, 3 runs (94 atoms): 1,557 to 1,827 s each on 4 vCPUs (AMD EPYC).", "one phase's search with PET-MAD, and its r²SCAN+rVV10 relaxations in our DFT code, 7 runs (94 atoms): 1,170 to 6,203 s each on 8 vCPUs (AMD EPYC, AMD EPYC 9755, Intel Xeon).", "tighter r²SCAN+rVV10 relaxations of the phases in our DFT code, 5 runs (94 atoms): 71 to 103 s each on 8 vCPUs (AMD EPYC 9755).", "r²SCAN+rVV10 single points in our DFT code, with a search for lower electronic states and Bader charges (94 atoms): 2,350 s on 8 vCPUs (AMD EPYC 9755).", "the phases, bands and saddle relaxed again in r²SCAN, in our DFT code, with steps from PET-MAD (94 atoms): 3,776 s on 8 vCPUs (AMD EPYC 9755).", "tighter r²SCAN relaxations of the phases in our DFT code (94 atoms): 346 s on 8 vCPUs (AMD EPYC 9755).", "r²SCAN single points in our DFT code, with a search for lower electronic states (94 atoms): 1,065 s on 8 vCPUs (AMD EPYC 9755).", "the phases, bands and saddle relaxed again in PBEsol, in our DFT code, with steps from PET-MAD (94 atoms): 3,518 s on 8 vCPUs (AMD EPYC 9755).", "tighter PBEsol relaxations of the phases in our DFT code (94 atoms): 342 s on 8 vCPUs (AMD EPYC 9755).", "PBEsol single points in our DFT code, with a search for lower electronic states (94 atoms): 228 s on 8 vCPUs (AMD EPYC 9755).", "the phases, bands and saddle relaxed again in LDA, in our DFT code, with steps from PET-MAD (94 atoms): 3,931 s on 8 vCPUs (AMD EPYC 9755).", "tighter LDA relaxations of the phases in our DFT code (94 atoms): 169 s on 8 vCPUs (AMD EPYC 9755).", "LDA single points in our DFT code, with a search for lower electronic states (94 atoms): 247 s on 8 vCPUs (AMD EPYC 9755).", "HSE06 single points in our DFT code, with a search for lower electronic states, 2 runs (94 atoms): 75 to 83 s each on one H100.", "r²SCAN+rVV10 single points in our DFT code, with a search for lower electronic states (94 atoms): 251 s on 8 vCPUs (AMD EPYC 9755)."]}